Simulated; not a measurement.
{"formula": "Ti2NbV2B6", "space_group": "Cmmm", "property": "plasma frequency and Fermi velocity", "method": {"name": "r²SCAN", "program": "The DFT code and BoltzTraP2 26.3.1", "known_error": "In our tests on 28 metals, its plasma frequencies missed the measured ones by 13% in the median and were mostly too high, most of all in the magnets Fe and FeSn, at 1.7 and 2.6 times the measured."}, "notes": ["BoltzTraP2 interpolated the bands from 872 irreducible k-points. The sums over the Fermi surface are at 300 K, without spin–orbit coupling. The plasma frequency is Drude's, unscreened. All electrons are taken to have one mean free path λ, which isn't calculated. Correlations that make electrons heavier are left out."], "structure": {"cell": {"a": 3.037, "b": 21.887, "c": 3.179}, "sites": [["Ti", "4i", 0, 0.3066, 0], ["Nb", "2c", 0.5, 0, 0.5], ["V", "4j", 0, 0.1148, 0.5], ["B", "4i", 0, 0.0426, 0], ["B", "4i", 0, 0.4142, 0], ["B", "4j", 0, 0.2278, 0.5]], "relaxed_in": "r²SCAN", "starting_structure": "a calculated one from the Open Quantum Materials Database"}, "values": {"plasma_frequency_eV": 3.18, "rms_fermi_velocity_1e5_m_per_s": 3.99, "resistivity_times_mean_free_path_1e-16_ohm_m2": 20.8, "lowest_plasma_frequency_eV": 2.64, "highest_plasma_frequency_eV": 3.74, "resistivity_times_mean_free_path_along_best_axis_1e-16_ohm_m2": 15.9, "resistivity_times_mean_free_path_along_worst_axis_1e-16_ohm_m2": 30.3}, "ground_state": {"method": "r²SCAN", "program": "dft", "energy_above_hull_meV_per_atom": 64, "magnetic_order": "none"}, "notes_on_the_results": {"notes": ["The plasma frequency is 3.74 eV along a, 3.06 along c and 2.64 along b, with a root mean square of 3.18. On their own k-mesh, these sums have 0.23 states per eV and atom at the Fermi level.", "The resistivity times λ is 15.9 × 10⁻¹⁶ Ω m² along a, 20.6 along c and 30.3 along b, with a harmonic mean of 20.8."]}, "run_times": {"this_property": ["r²SCAN single point with band energies, 5 runs (11 atoms, 540 k-points): from 9 s to 24 s (both of those: bands at 320 k-points) on 16 vCPUs (Intel Xeon), summing to 70 s.", "BoltzTraP2, band interpolation and Boltzmann transport, 3 runs (11 atoms, 6 bands): from 3 s (144 irreducible k-points) to 7 s (872 irreducible k-points) on 4 vCPUs (AMD EPYC), summing to 14 s.", "Together these used 20 vCPU-minutes."]}}